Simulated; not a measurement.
{"material": "A free film of polar orthorhombic (Pca2₁) Hf0.5Zr0.5O2 with (111) faces, 2 layers of cations thick, at its crystal's own lattice, with 4 × (H2O taken up) on each face of the cell", "series": ["A free film of polar orthorhombic (Pca2₁) Hf0.5Zr0.5O2 with (111) faces, 2 layers of cations thick, at its crystal's own lattice, with both faces ended alike. What changes is the ending.", "A free film of polar orthorhombic (Pca2₁) Hf0.5Zr0.5O2 with (111) faces, at its crystal's own lattice, with 4 × (H2O taken up) on each face of the cell. What changes is the thickness.", "A free film of polar orthorhombic (Pca2₁) Hf0.5Zr0.5O2 with (111) faces, 2 layers of cations thick, at its crystal's own lattice, with 4 × (H2O taken up) on each face of the cell. What changes is what cancels the polarisation's bound charge.", "A free film of a compound in the phase polar orthorhombic (Pca2₁) with (111) faces, 2 layers of cations thick, at its crystal's own lattice, with 4 × (H2O taken up) on each face of the cell. What changes is the compound.", "A free film of Hf0.5Zr0.5O2 with faces that come from the fluorite cube's {111}, 2 layers of cations thick, at its crystal's own lattice, with 4 × (H2O taken up) on each face of the cell. What changes is the phase and its face."], "method": "Plane-wave PAW DFT in VASP 6.6.1, with static nuclei and a 600 eV cutoff, on a neutral periodic film of Zr4Hf4O24H16 with 14 Å of vacuum and a dipole correction. It was cut from the crystal's r²SCAN+rVV10 structure (indexed on a cell of 5.248, 5.039 and 5.061 Å at 90.0°, 90.2° and 90.0°), with a face of 7.142 × 7.275 Å at 60.9°. Hf and Zr fill alternate planes, which cross the film. Energies are on a 1×2 k-mesh that is shifted off Γ. Levels are on a 2×2 one with Γ, which can miss a band's edge, and so are HSE06's energies, as differences from r²SCAN+rVV10's. One-shot HSE06 is HSE06's energy and levels on r²SCAN+rVV10's orbitals, without self-consistency. There is no vibrational energy, substrate or electrode. The learned potential PET-MAD, with an electrostatic term of ours, relaxed 1499 arrangements of a face on 1 cut of the crystal, with the inside held, and then 48 whole films. It also relaxed 2 starts made from the forms that like films take at another thickness or strain, in a smaller cell or in a like compound, or from its own with Hf and Zr exchanged. With steps from PET-MAD, r²SCAN+rVV10 relaxed 4 structures, and this is the lowest that keeps the phase. The others ended +0.01, +0.01 and +0.10 eV from it. No larger cell was searched, and no other phase unless this film or a like one fell into it. Every atom was free, with no symmetry. The other functionals' values are single points on that structure and on its crystal's. By our own marks, a film keeps its phase if at most a twentieth of its middle layers' bonds break, as few are new, and as vectors they lie within 0.35 Å of the crystal's on average. A bond that moves by over 1.2 Å counts as broken.", "known_errors": ["r²SCAN+rVV10's adsorption energies of water, with no vibrations, against 10 heats measured on oxides' powders: 39% off on average (our mark is 25%), and 10 are too large in size; the changes between them are 59% off (mark 50%), and 26 of 33 go the right way. This missed our marks.", "r²SCAN+rVV10's adsorption energies of water and ammonia, with no vibrations, against 6 from thermal desorption off single faces of TiO2 and MgO: 24% off on average (our mark is 25%), and 5 are too large in size; the changes between them are 40% off (mark 50%), and 6 of 6 go the right way. This met our marks.", "r²SCAN+rVV10's surface energies with water, against 7 measured on powders: 62% off on average (our mark is 25%), and 0 are too large in size; the changes between them are 92% off (mark 50%), and 13 of 17 go the right way. This missed our marks.", "The crystals' ionisation energies in HSE06, one-shot or self-consistent, against 9 from photoemission on oxides and GaN: 7% off on average (our mark is 10%), and 3 are too large in size; the changes between them are 71% off (mark 50%), and 24 of 27 go the right way. This missed our marks.", "A search with twice the effort, from another seed, found a lower form, by over 0.02 J/m², in 3 of 34 films with an ending or moved ions that keep their phase. The largest gain was 0.09 J/m², or 8% of their mean surface energy.", "The records give the forms so found, but a film with no such start may have missed as much.", "With hydrogen on the faces, the levels depend on which of several nearly tied arrangements is lowest. In 33 of our first 94 watered films with several forms, those within 0.1 eV of each other differed by over 0.5 eV in the vacuum's step, and by up to 1.9 eV, or 30% of an ionisation energy.", "In PBEsol, Quantum ESPRESSO's energies for each area differ from VASP's by 1.1% on average, in 82 of our bare films.", "On average over the 306 of our bare Hf0.5Zr0.5O2 films that had both, one-shot HSE06 differs from self-consistent HSE06 by 0.2% in the energy for each area, +0.05 eV (+0.6%) in the ionisation energy and +0.13 eV (+2.4%) in the gap."], "doubts": ["Some of these results are doubtful; see the notes after them."], "thickness_at_the_crystal's_density_nm": 0.59, "r²SCAN+rVV10_phase": "Of the 31 bonds that its middle has as cut, it has broken 0, and it has made 0 new. As vectors they lie 0.16 Å from the crystal's. The coordination there is 6.4. So it keeps its phase.", "energies": {"about": "The film's energy over that of its crystal and the gases, for the area of its two faces, so it's their mean. The cell takes up 8 H2O, as free molecules at 0 K.", "excess_energy_J_per_m2": {"r²SCAN+rVV10": -0.272, "r²SCAN": -0.303, "PBEsol": -0.362, "LDA": -0.679, "one-shot HSE06": -0.182, "HSE06": -0.19}, "the_compound's_usual_phase": "monoclinic (P2₁/c)", "the_film's_energy_over_that_phase's_crystal_and_the_gases_meV_per_cation": {"r²SCAN+rVV10": -154.0, "r²SCAN": -160.1, "PBEsol": -200.8, "LDA": -437.6, "one-shot HSE06": -63.1, "HSE06": -68.2}, "its_own_crystal's_part_of_that_meV_per_cation": {"r²SCAN+rVV10": 38.7, "r²SCAN": 54.6, "PBEsol": 55.2, "LDA": 43.3, "one-shot HSE06": 66.1, "HSE06": 66.5}, "coverage": "8.81 × (H2O taken up) per nm²", "energy_of_the_change_from_the_bare_film_eV": {"for": "each (H2O taken up)", "r²SCAN+rVV10": -1.276, "r²SCAN": -1.135, "PBEsol": -1.132, "LDA": -1.525, "one-shot HSE06": -0.971, "HSE06": -0.974, "methods_agree_on_the_sign": "yes"}}, "r²SCAN+rVV10_stress": {"about": "The film's stress beyond its crystal's, as the mean of its two faces. It's positive where a face would shrink, and x is along the cell's first axis.", "excess_stress_N_per_m": {"xx": -0.41, "yy": 0.25, "xy": -0.3}}, "r²SCAN+rVV10_polarisation": {"the_crystal's_bound_charge_by_formal_charges": "0.87 e on each face of the cell (31 μC/cm²), positive on the bottom", "cations'_mean_shift_against_the_anions_along_x_y_and_the_normal_A": {"in_the_crystal": [0.204, -0.127, -0.16], "in_the_film's_middle": [0.188, -0.116, -0.05]}, "about_that_shift": "The film's is only rough, and can be about 0.1 Å off. It's taken from the anions that are bonded to its middle cations, so it weighs them unevenly and takes in the next layers too."}, "levels_eV": {"the_top's_vacuum_over_the_bottom's": {"r²SCAN+rVV10": 0.31, "r²SCAN": 0.31, "PBEsol": 0.22, "LDA": 0.22, "HSE06": 0.38}, "about_the_edges": "Against the vacuum beside each face. The film's own edges are its last filled and first empty levels, wherever in the film they lie. The crystal's edges are those of the bulk, placed by the mean potential at the middle layers' cations, so they leave out surface states and confinement.", "the_film's_own_edges": {"r²SCAN+rVV10": {"top": {"ionisation_energy": 6.03, "electron_affinity": 1.44}, "bottom": {"ionisation_energy": 5.73, "electron_affinity": 1.13}, "gap": 4.6}, "one-shot HSE06": {"top": {"ionisation_energy": 6.81, "electron_affinity": 1.03}, "bottom": {"ionisation_energy": 6.51, "electron_affinity": 0.73}, "gap": 5.78}, "HSE06": {"top": {"ionisation_energy": 6.82, "electron_affinity": 1.33}, "bottom": {"ionisation_energy": 6.45, "electron_affinity": 0.95}, "gap": 5.5}}, "the_crystal's_edges": {"r²SCAN+rVV10": {"top": {"ionisation_energy": 6.03, "electron_affinity": 1.48}, "bottom": {"ionisation_energy": 5.72, "electron_affinity": 1.17}, "gap": 4.55}, "one-shot HSE06": {"top": {"ionisation_energy": 6.78, "electron_affinity": 1.0}, "bottom": {"ionisation_energy": 6.47, "electron_affinity": 0.69}, "gap": 5.78}, "HSE06": {"top": {"ionisation_energy": 6.81, "electron_affinity": 1.12}, "bottom": {"ionisation_energy": 6.43, "electron_affinity": 0.75}, "gap": 5.69}}, "change_in_the_crystal's_ionisation_energy_from_the_bare_film_as_the_faces'_mean": {"r²SCAN+rVV10": -1.37, "one-shot HSE06": -1.37, "HSE06": -1.34, "methods_agree_on_the_sign": "yes"}}, "r²SCAN+rVV10_structure": {"about": "Coordinations are Hoppe's effective ones, with their weighted bond lengths. An anion's charge is Bader's, with its hydrogens'. A face's anions are those down to 1.2 Å under its outer layer of cations.", "space_group_within_0.05_A": "P1", "its_cut_leaves_two_like_faces": false, "the_crystal": {"coordination": 6.8, "bond_A": 2.139, "bader_charge_e": 2.67, "anions": ["4 O on 3 cations at 2.11 Å, -1.33 e", "4 O on 4 cations at 2.18 Å, -1.35 e"]}, "layers_of_cations_from_the_top": {"coordination": [6.5, 6.4], "bond_A": [2.132, 2.123], "bader_charge_e": [2.68, 2.67]}, "spacings_between_them_A": [2.989], "their_changes_from_the_crystal's_percent": [1.4], "each_face's_anions_and_any_foreign_ones_inside": {"top": ["4 O on 3 cations at 2.11 Å, -1.32 e", "2 O on 4 cations at 2.19 Å, -1.34 e", "2 OH on 1 cation at 2.06 Å, -0.66 e", "2 OH on 2 cations at 2.14 Å, -0.69 e", "1 OH2 on 0 cations, -0.00 e", "1 OH2 on 1 cation at 2.32 Å, +0.02 e"], "bottom": ["5 O on 3 cations at 2.11 Å, -1.32 e", "1 O on 4 cations at 2.19 Å, -1.35 e", "2 OH on 1 cation at 2.12 Å, -0.70 e", "1 OH on 2 cations at 2.21 Å, -0.71 e", "1 OH on 3 cations at 2.30 Å, -0.70 e", "2 OH2 on 1 cation at 2.39 Å, -0.02 e"]}, "cell_A": [[7.142, 0.0, 0.0], [3.541, 6.355, 0.0], [0.0, 0.0, 24.4]], "fractional_positions": {"H": "0.6965 0.3890 0.7139; 0.6051 0.4514 0.6535; 0.9114 0.1661 0.6474; 0.8174 0.5845 0.6411; 0.1496 0.0707 0.6287; 0.2820 0.6560 0.6272; 0.3151 0.3594 0.6036; 0.7627 0.8937 0.5948; 0.0567 0.0812 0.3290; 0.7392 0.9249 0.3286; 0.6151 0.4561 0.3220; 0.4424 0.7805 0.3173; 0.8601 0.5030 0.3118; 0.0762 0.5104 0.3104; 0.4794 0.3545 0.3084; 0.0902 0.7896 0.2861", "O": "0.7404 0.3915 0.6768; 0.0292 0.0440 0.6279; 0.4151 0.5413 0.6138; 0.8578 0.6518 0.6128; 0.2503 0.2905 0.5821; 0.7163 0.0164 0.5692; 0.2976 0.9096 0.5501; 0.7828 0.3616 0.5501; 0.1150 0.6970 0.5304; 0.6600 0.7279 0.5041; 0.1146 0.2404 0.4915; 0.4964 0.3133 0.4896; 0.9084 0.0032 0.4543; 0.3810 0.6995 0.4409; 0.9635 0.6013 0.4336; 0.4541 0.0386 0.4330; 0.7815 0.3924 0.4106; 0.3144 0.4017 0.3866; 0.7699 0.9248 0.3670; 0.1387 0.0220 0.3620; 0.5835 0.6908 0.3320; 0.6262 0.3130 0.3184; 0.0134 0.4150 0.3184; 0.1593 0.6776 0.3123", "Hf": "0.9664 0.5226 0.5387; 0.9766 0.0397 0.5342; 0.6454 0.7224 0.4146; 0.6284 0.2229 0.4125", "Zr": "0.4631 0.5826 0.5306; 0.4506 0.0633 0.5213; 0.1234 0.2782 0.4091; 0.1239 0.7430 0.3986"}}, "notes_on_the_results": {"doubts": ["By formal charges, the crystal's polarisation and any moved ions leave over 11 μC/cm² on each face. So its energy and stress include those of the field and the changed polarisation throughout it, and aren't its faces' own.", "Its polar shift is only rough, and can be off by up to 40% of the crystal's. It's taken from its middle cations' bonded anions alone, as the film is too thin or too rearranged for their whole cages.", "Some of its molecules are on no cation, and can turn at little cost, so its levels and the vacuum's step are those of just one of many nearly tied arrangements."]}, "run_times": ["a crystal's r²SCAN+rVV10 relaxation in VASP, with steps from PET-MAD, 5 runs (12 to 24 atoms): 246 to 776 s each on 16 vCPUs (AMD EPYC, Intel Xeon).", "a search of the faces with the learned potential PET-MAD, 5 runs (24 to 48 atoms): 130 to 1,234 s each on 16 vCPUs (AMD EPYC, Intel Xeon).", "a film's r²SCAN+rVV10 relaxation in VASP, with steps from PET-MAD (24 atoms): 508 s on 8 vCPUs (AMD EPYC).", "a film's r²SCAN+rVV10 relaxation in VASP, with steps from PET-MAD, 4 runs (48 atoms): 383 to 499 s each on 16 vCPUs (AMD EPYC).", "relaxations with the learned potential PET-MAD, 3 runs (24 to 48 atoms): 29 to 33 s each on 8 vCPUs (AMD EPYC, Intel Xeon).", "a film's single points in VASP, in r²SCAN+rVV10, r²SCAN, PBEsol and the LDA, with Bader's charges by critic2 (48 atoms): 430 s on 16 vCPUs (AMD EPYC).", "a film's one-shot HSE06 single point in VASP, after one in r²SCAN+rVV10, 2 runs (24 to 48 atoms): 212 to 546 s each on 16 vCPUs (AMD EPYC, Intel Xeon).", "a film's HSE06 single point in VASP, after one in r²SCAN+rVV10 (48 atoms): 2,663 s on 32 vCPUs (AMD EPYC).", "a crystal's single points in VASP, in r²SCAN+rVV10, r²SCAN, PBEsol and the LDA, with Bader's charges by critic2 (12 atoms): 248 s on 8 vCPUs (AMD EPYC).", "a crystal's one-shot HSE06 single point in VASP, after one in r²SCAN+rVV10, 3 runs (12 atoms): 174 to 248 s each on 8 vCPUs (AMD EPYC).", "a crystal's HSE06 single point in VASP, after one in r²SCAN+rVV10, 3 runs (12 atoms): 929 to 1,592 s each on 32 vCPUs (AMD EPYC).", "a crystal's single points in VASP, in r²SCAN+rVV10, r²SCAN, PBEsol and the LDA, with Bader's charges by critic2, 2 runs (12 atoms): 169 to 322 s each on 16 vCPUs (AMD EPYC).", "a film's single points in VASP, in r²SCAN+rVV10, r²SCAN, PBEsol and the LDA, with Bader's charges by critic2 (24 atoms): 509 s on 8 vCPUs (AMD EPYC).", "a film's HSE06 single point in VASP, after one in r²SCAN+rVV10 (24 atoms): 1,922 s on 16 vCPUs (AMD EPYC).", "a molecule's r²SCAN+rVV10 relaxation in VASP, and its single points in the other functionals (3 atoms): 457 s on 16 vCPUs (AMD EPYC)."]}